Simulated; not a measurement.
{"formula": "SnS2", "space_group": "P-3m1", "property": "relaxed structure and formation energy", "method": {"name": "r²SCAN+rVV10", "program": "our DFT code", "known_error": "On layered crystals in our tests, it missed measured formation enthalpies by 0.08 eV per atom and volumes by 1.9% on average. Its competing phases and elements may have used one too. Put on one zero, their energies agreed within 0.13 meV per atom in nine of ten, but about one magnetic run in fifty ended in another state."}, "notes": ["A learned potential took the relaxation's first steps, and DFT finished it. No distortion of lower symmetry was looked for, except any that an order of spins or orbitals brings, so the crystal may be unstable against one.", "The values with spin–orbit coupling rest on a further run, with no atom moved. All the others leave it out.", "The hull is built from a list of measured and predicted phases of these elements, in the same method. Most of those were relaxed by a learned potential and then loosely by DFT, which in a few left the potential's cell as it was.", "The formation energy is relative to grey Sn and orthorhombic S₈.", "The gap in r²SCAN+rVV10 is typically 20 to 30% too narrow, by our tests."], "structure": {"cell": {"a": 3.661, "c": 5.965}, "sites": [["Sn", "1a", 0, 0, 0], ["S", "2d", "1/3", "2/3", 0.2455]], "relaxed_in": "r²SCAN+rVV10", "before_relaxation": {"source": "a measured one from the Crystallography Open Database", "space_group": "P-3m1", "cell": {"a": 3.646, "c": 5.893}, "sites": [["Sn", "1a", 0, 0, 0], ["S", "2d", "1/3", "2/3", 0.2473]]}}, "values": {"formation_energy_eV_per_atom": -0.522, "energy_above_hull_meV_per_atom": 0, "cohesive_energy_eV_per_atom": 3.73, "band_gap_eV": 1.73, "gap_is_direct": false, "least_direct_gap_eV": 2.2, "density_g_per_cm3": 4.39, "volume_Å3_per_atom": 23.08, "magnetic_order": "none", "formation_energy_with_spin_orbit_eV_per_atom": -0.516, "band_gap_with_spin_orbit_eV": 1.73, "least_direct_gap_with_spin_orbit_eV": 2.21, "dimensions_of_bonding": 2, "is_polar": false, "nearest_neighbours_Å": {"Sn–S": 2.57}, "neighbours": {"Sn": "6 S at 2.57 Å [SnS₆ octahedron]", "S": "3 Sn at 2.57 Å"}, "shortest_distances_of_other_pairs_Å": {"Sn–Sn": 3.66}, "lowest_mixture_of_other_formulas": [{"formula": "Sn2S3", "space_group": "Pnma", "share_of_atoms": 0.833, "formation_energy_eV_per_atom": -0.523, "structure_is_from": "the Materials Project"}, {"formula": "S", "share_of_atoms": 0.167}], "energy_above_that_mixture_meV_per_atom": -86}, "measured": ["Measured at 294 K: a = 3.646 Å and c = 5.893 Å (Dalton transactions, 2016; COD 7038079). The relaxed volume is 2.1% larger. In the measured cell, the relaxed fractional coordinates put every atom within 0.02 Å of its measured place.", "The measured enthalpy of formation is −0.529 eV per atom, taken here to be of the form with space group P-3m1 (quoted by Baryshev and Thimsen, arXiv:1403.4496, 2014).", "The measured band gap is 2.34 eV, an indirect gap, extrapolated to 0 K, by optical absorption, on a single crystal, taken here to be of the form with space group P-3m1 (Kudrynskyi et al., Advanced Functional Materials, 2020).", "The measured heat capacity is 23.37 J/(K·mol of atoms), at 298 K (assessed by Robie and Hemingway, U.S. Geological Survey Bulletin 2131, 1995).", "The measured standard entropy is 29.17 J/(K·mol of atoms), at 298 K (assessed by Robie and Hemingway, U.S. Geological Survey Bulletin 2131, 1995).", "The measured highest infrared-active phonon that isn't an LO mode is 339 cm⁻¹, at room temperature, by far-infrared reflectivity, on a single crystal (Mitrinovic, Fizika, 1978).", "The measured isomer shift of its Sn atoms is 0.98 mm/s, against CaSnO₃ (quoted by Kurian and Filatov, Journal of Chemical Physics, 2009).", "The measured elastic constant C₃₃ is 39 ± 3 GPa, at 295 K, by time-domain Brillouin scattering, on a single crystal (Cheng et al., arXiv:2207.06488, 2022).", "A measured enthalpy of formation is usually for about 298 K, and from the elements in their standard states. It includes zero-point motion and the heat that the compound and its elements take up from 0 K, which a calculated formation energy leaves out.", "A measured gap includes the effects of vibrations and of spin–orbit coupling, which usually narrow it, and an optical one is lower again by the exciton's binding. Where the gap is indirect, a value that isn't said to be direct or indirect may be the lowest direct gap.", "Measured: band gap 2.2 eV (298 K, direct).", "Measured: band gap 2.28 eV (single crystal, p-type, halogen-free vapor transport, 5% excess sulfur).", "Measured: band gap 2.28 eV (single crystal, XPS and inverse photoemission).", "Measured: cohesive energy 3.49 eV per atom (heats of formation).", "Measured: density 4.51 g/cm³ (hexagonal).", "Measured: density 4.5 g/cm³ (288 to 298 K).", "Measured: density 4.5 g/cm³ (hexagonal).", "Measured: formation enthalpy -167 kJ/mol (298 K).", "Measured: formation enthalpy -153.6 kJ/mol, or -0.5307 eV/atom (hexagonal, 298.15 K).", "Measured: formation enthalpy -40 kcal/mol (berndtite).", "Measured: smallest direct gap 2.88 eV (CdI2 type, single crystal, forbidden direct transitions, optical absorption).", "Measured: smallest direct gap 2.88 eV (optical measurement)."], "repeats": [{"of": "relaxation and ground state", "report": ["VASP relaxed SnS₂ again in r²SCAN+rVV10, from our DFT code's structure but with its own starting spins, with VASP's own PAW files and energies of the elements. Our DFT code's values are in brackets.", "It has space group P-3m1, with a = 3.663 Å (3.661 Å), c = 5.959 Å (5.965 Å), and no atom shifted by more than 0.002 Å within the cell.", "Formation energy: −0.522 eV per atom (−0.522).", "Volume: 23.08 Å³ per atom (23.08).", "Gap: 1.72 eV (1.73)."], "run_times": {"this_calculation": ["The learned potential PET-OMat, finite-difference Hessian to precondition DFT's relaxation, 2 runs (3 atoms): 6 to 7 s each on 4 vCPUs (Intel Xeon)."]}}], "notes_on_the_results": {"notes": ["The strongest bonds, judged by their lengths, form layers, and the shortest contact between those is S–S at 3.70 Å.", "Another structure of this formula, one from the Materials Project in space group P6_3mc, is level with the crystal, and has nearly the same volume.", "The relaxed crystal is itself among the listed phases, one from the Materials Project, and the Materials Project or the COD lists a sample in its space group.", "No moments survive from a start with parallel spins.", "The band gap is indirect, from a point near k = (0.09, 0.09, 0) to a point near k = (0, 0.47, 0.31). The least direct gap lies at a point near k = (0, 0.46, 0.24). Here k is in the reciprocal axes of the conventional cell."]}, "run_times": {"relaxation_and_ground_state": ["The learned potential PET-MAD, first guess at the structure, which DFT may not use (3 atoms): 9 s on 4 vCPUs (Intel Xeon).", "Our DFT code, r²SCAN+rVV10 single point, 2 runs (3 atoms): 8 s (108 k-points) and 10 s (144 k-points, spin-polarised) on 4 vCPUs (AMD EPYC 7R43).", "Our DFT code, r²SCAN+rVV10 relaxation, 2 runs (3 atoms): 5 s (144 k-points, 7 steps) and 12 s (700 k-points, 4 steps) on 4 vCPUs (Intel Xeon).", "Our DFT code, r²SCAN+rVV10 single point with band energies, 3 runs (3 atoms, 196 k-points): from 3 s (bands at 15 k-points) to 5 s (bands at 127 k-points) on 4 vCPUs (Intel Xeon 6975P-C), summing to 12 s.", "Our DFT code, r²SCAN+rVV10+SOC single point with band energies (3 atoms, 108 k-points, bands at 12 k-points): 4 s on 4 vCPUs (Intel Xeon 6975P-C).", "Together these used 4.0 vCPU-minutes."]}}